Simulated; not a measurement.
{"formula": "Cr(BF4)F", "space_group": "C2/c", "property": "electronic permittivity and Born charges", "method": {"name": "HSE06 perturbation theory, with the ions held, on the structure from r²SCAN+U (U = 1 eV on Cr), in its magnetic order", "program": "dft", "known_error": "In our tests of HSE06 on 15 magnetic insulators, beside four in which it gave no value or didn't finish, the electronic permittivity was typically 6% from the measured one, and no crystal's mean error was much over 10%, except in two compounds of Eu, whose values were 20 and 51% too high."}, "notes": ["The indices and the reflectance, at normal incidence, hold well below the gap and above the vibrations, and the polarisability is by Clausius and Mossotti's relation. A single permittivity is a mean over directions, and the single index and the reflectance follow from the mean electronic permittivity. The principal indices are listed lowest first, and the birefringence is their spread.", "Tensors have x along a and y in the plane of a and b, and a Born tensor is that of the atom at its site's listed position, with a row for each direction of the field. An element's sites are numbered in the structure's order.", "The structure's stability wasn't tested in HSE06.", "The remaining notes are on the crystal's structure and ground state.", "In our tests on five chlorides and bromides, the gap in r²SCAN with a U was up to 1.5 eV too narrow. We have tested no fluoride, whose gap may be several eV too narrow.", "r²SCAN+U can choose the wrong magnetic order, or give one to a crystal that really has none."], "caution": "The crystal's structure or ground state is in some doubt; see the notes after the results.", "values": {"electronic_permittivity": 1.87, "refractive_index": 1.37, "principal_refractive_indices": [1.354, 1.355, 1.398], "birefringence": 0.044, "reflectance_below_the_gap": 0.024, "electronic_polarisability_Å3_per_formula_unit": 5.17, "electronic_permittivity_tensor": [[1.85, 0, -0.04], [0, 1.83, 0], [-0.04, 0, 1.94]], "born_charges_e": [{"site": "Cr", "mean": 2.21, "tensor": [[2.03, -0.05, -0.4], [-0.14, 2.04, 0.06], [-0.28, -0.11, 2.56]]}, {"site": "B", "mean": 2.41, "tensor": [[2.32, 0, 0.34], [0, 2.5, 0], [-0.03, 0, 2.42]]}, {"site": "F1", "mean": -1.03, "tensor": [[-0.82, 0, 0.56], [0, -0.65, 0], [0.55, 0, -1.61]]}, {"site": "F2", "mean": -0.89, "tensor": [[-0.76, 0.28, 0.18], [0.3, -1.13, -0.4], [0.23, -0.41, -0.78]]}, {"site": "F3", "mean": -0.91, "tensor": [[-1.01, -0.32, -0.43], [-0.32, -0.81, -0.33], [-0.35, -0.29, -0.9]]}]}, "structure": {"cell": {"a": 7.384, "b": 8.145, "c": 7.166, "beta": 117.02}, "sites": [["Cr", "4a", 0, 0, 0], ["B", "4e", 0, 0.3331, 0.25], ["F", "4e", 0, 0.9099, 0.25], ["F", "8f", 0.0798, 0.23, 0.1448], ["F", "8f", 0.1552, 0.4279, 0.3953]], "relaxed_in": "r²SCAN+U (U = 1 eV on Cr)", "starting_structure": "a calculated one from the Alexandria database"}, "ground_state": {"method": "r²SCAN+U", "program": "dft", "energy_above_hull_meV_per_atom": 0, "magnetic_order": "ferromagnetic", "kind_of_order_is_decided_in_this_method": false}, "notes_on_the_results": {"notes": ["The remaining notes are on the crystal's structure and ground state.", "The lowest calculated mixture of competing phases rests on the fitted energy of Cr, with which that metal's compounds are usually off by 0.1 eV for each of its atoms, and seldom by over 0.3. Alloys and other metal-rich compounds of Cr are left out in r²SCAN+U, and one of them might lower the mixture.", "The magnetic order is undecided, since the lowest states are too close to rank with confidence.", "The gap depends on the order: in r²SCAN+U and on the same k-points, another state, with opposed spins and no net moment, has a gap that is 0.07 eV wider."]}, "run_times": {"this_property": ["HSE06 single point (14 atoms, 30 k-points, spin-polarised): 1.7 min on 16 vCPUs (AMD EPYC).", "HSE06 DFPT permittivity and Born charges with their ground state (14 atoms, 30 k-points, further k-points of its own for the field's response, spin-polarised): 1.8 min on 32 vCPUs (AMD EPYC).", "Together these used 85 vCPU-minutes."]}}